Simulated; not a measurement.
{"formula": "Pd12Cu6Ge", "space_group": "R-3", "property": "relaxed structure and formation energy", "method": {"name": "r²SCAN", "program": "dft", "known_error": "On alloys and other crystals with few anions or none in our tests, it missed measured formation enthalpies by 0.05 eV per atom and volumes by 1.5% on average. Its competing phases and elements may have used any of our builds. Put on one zero, their energies agreed within 0.13 meV per atom in nine of ten, but about one magnetic run in fifty ended in another state."}, "notes": ["A learned potential took the relaxation's first steps, and DFT finished it. No distortion of lower symmetry was looked for, except any that an order of spins or orbitals brings, so the crystal may be unstable against one.", "The hull is built from a list of measured and predicted phases of these elements, in the same method. Most of those were relaxed by a learned potential and then loosely by DFT, which in a few left the potential's cell as it was.", "In our tests the cohesive energies of 22 transition metals missed by 0.4 eV per atom on average, and a compound carries its elements' errors in proportion.", "The states at the Fermi level are averaged over about 0.1 eV.", "A label such as Pd1 counts that element's sites, in the structure's order.", "The formation energy is relative to fcc Pd (ferromagnetic in r²SCAN, unlike the real metal; the moments lower that metal by about 10 meV per Pd atom), fcc Cu and diamond Ge.", "Our list of phases has no other structure of this formula, so none was compared."], "values": {"formation_energy_eV_per_atom": -0.132, "energy_above_hull_meV_per_atom": 44, "cohesive_energy_eV_per_atom": 4.16, "band_gap_eV": 0.0, "states_at_fermi_level_per_eV_per_atom": 0.62, "unenhanced_sommerfeld_coefficient_mJ_per_K2_per_mol_of_atoms": 1.47, "density_g_per_cm3": 10.89, "volume_Å3_per_atom": 13.89, "magnetic_order": "none", "dimensions_of_bonding": 3, "is_polar": false, "nearest_neighbours_Å": {"Pd–Cu": 2.65, "Pd–Pd": 2.66, "Pd–Ge": 2.71}, "neighbours": {"Pd1": "4 Cu at 2.65 to 2.73 Å, 7 Pd at 2.66 to 2.75 Å and 1 Ge at 2.72 Å [cuboctahedron]", "Pd2": "6 Pd at 2.66 to 2.75 Å, 5 Cu (1 at 2.67, 3 at 2.68 and 1 at 2.72 Å) and 1 Ge at 2.71 Å [cuboctahedron]", "Cu": "9 Pd at 2.65 to 2.73 Å and 3 Cu (2 at 2.69 and 1 at 2.70 Å) [cuboctahedron]", "Ge": "12 Pd (6 at 2.71 and 6 at 2.72 Å) [cuboctahedron]"}, "shortest_distances_of_other_pairs_Å": {"Cu–Ge": 3.82}, "lowest_mixture_of_other_formulas": [{"formula": "PdCu", "space_group": "Pm-3m", "share_of_atoms": 0.632, "formation_energy_eV_per_atom": -0.124, "structure_is_from": "the Materials Project"}, {"formula": "Pd5Ge", "space_group": "C2/m", "share_of_atoms": 0.316, "formation_energy_eV_per_atom": -0.31, "structure_is_from": "the Materials Project"}, {"formula": "Pd", "share_of_atoms": 0.053}], "energy_above_that_mixture_meV_per_atom": 44}, "structure": {"cell": {"a": 11.736, "c": 6.639}, "sites": [["Pd", "18f", 0.015, 0.1416, 0.666], ["Pd", "18f", 0.0683, 0.5606, 0.6708], ["Cu", "18f", 0.0347, 0.2813, 0.3324], ["Ge", "3a", 0, 0, 0]], "relaxed_in": "r²SCAN", "before_relaxation": {"source": "a calculated one from the Alexandria database", "space_group": "R-3", "cell": {"a": 11.863, "c": 6.739}, "sites": [["Pd", "18f", 0.0149, 0.1415, 0.666], ["Pd", "18f", 0.0686, 0.5609, 0.6702], ["Cu", "18f", 0.0345, 0.2811, 0.3329], ["Ge", "3a", 0, 0, 0]]}}, "notes_on_the_results": {"notes": ["No lower state came from starting with parallel or opposed spins."]}, "run_times": {"relaxation_and_ground_state": ["The learned potential PET-MAD, first guess at the structure, which DFT may not use (19 atoms): 11 s on 4 vCPUs (Intel Xeon).", "r²SCAN single point, 2 runs (19 atoms): 27 s (135 k-points, light settings) and 31 s (32 k-points, spin-polarised) on 4 vCPUs (Intel Xeon).", "r²SCAN single point, 10 runs: from 8 s (19 atoms, 135 k-points, spin-polarised, light settings) to 56 s (38 atoms, 80 k-points, spin-polarised, light settings) on 16 vCPUs, summing to 4.3 min.", "r²SCAN relaxation (19 atoms, 175 k-points, 5 steps): 29 s on 16 vCPUs (Intel Xeon).", "r²SCAN single point with band energies (19 atoms, 200 k-points, bands at 154 k-points): 54 s on 16 vCPUs (Intel Xeon).", "Together these used 96 vCPU-minutes."]}}